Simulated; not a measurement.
{"formula": "Nb3V4Sn2", "space_group": "P-3m1", "property": "magnetic ground state among collinear orders", "method": {"name": "r²SCAN", "program": "dft", "known_error": "On metals of V to Ni other than oxides and halides in our tests, it told rightly whether a magnet has a net moment or is an antiferromagnet in 82 of 96, made strong magnets' net moments 14% too large on average, and gave moments to 13 of 22 that have no magnetic order. Its competing phases and elements may have used any of our builds. Put on one zero, their energies agreed within 0.13 meV per atom in nine of ten, but about one magnetic run in fifty ended in another state."}, "notes": ["The moments are spins alone, and a site's is that within a sphere whose radius is about 0.4 of its atom's shortest bond.", "A label such as Nb2 counts that element's sites, in the structure's order.", "The values with spin–orbit coupling rest on a further run, with no atom moved and the spins started along c. All the others leave it out.", "Plain r²SCAN's moments in the antiferromagnetic metals that we tested were about right where the measured ones are large, but 1 to 2 μB too high where those are about 2 μB or less. Plain r²SCAN also gives moments, small or large, to many metals that have no magnetic order.", "r²SCAN's large moments on V made several metals' volumes over 5% too large in our tests."], "caution": "Some of these results are doubtful; see the notes after them.", "structure": {"cell": {"a": 4.55, "c": 8.469}, "sites": [["Nb", "1a", 0, 0, 0], ["Nb", "2d", "1/3", "2/3", 0.4307], ["V", "2c", 0, 0, 0.3388], ["V", "2d", "1/3", "2/3", 0.1027], ["Sn", "2d", "1/3", "2/3", 0.7727]], "relaxed_in": "r²SCAN", "starting_structure": "a calculated one from the Alexandria database"}, "values": {"magnetic_order": "antiferromagnetic", "kind_of_order_is_decided_in_this_method": true, "net_moment_μB_per_formula_unit": 0.0, "site_moments_μB": {"Nb2": [0.25, -0.25], "V1": [1.69, -1.69], "V2": [2.03, -2.03]}, "with_spin_orbit": {"sizes_of_spin_moments_μB": {"Nb": {"from": 0.0, "to": 0.25}, "V": {"from": 1.69, "to": 2.03}}}, "without_it_on_the_same_k_points": {"sizes_of_spin_moments_μB": {"Nb": {"from": 0.0, "to": 0.25}, "V": {"from": 1.69, "to": 2.03}}}, "list_of_orders": [{"order": "the ground state's order (spins opposed in all of the V1–V1 pairs at 2.73 Å, all of the V2–V2 pairs at 3.15 Å and all of the V1–V2 pairs at 3.30 Å)", "energy_meV_per_magnetic_atom": -145}, {"order": "spins opposed in all of the V1–V1 pairs at 2.73 Å, none of the V2–V2 pairs at 3.15 Å and all of the V1–V2 pairs at 3.30 Å", "energy_meV_per_magnetic_atom": -54}, {"order": "spins opposed in none of the V1–V1 pairs at 2.73 Å, none of the V2–V2 pairs at 3.15 Å and all of the V1–V2 pairs at 3.30 Å", "energy_meV_per_magnetic_atom": -51}, {"order": "parallel spins (1.0 to 1.5 μB on V)", "energy_meV_per_magnetic_atom": 0}]}, "ground_state": {"method": "r²SCAN", "program": "dft", "energy_above_hull_meV_per_atom": 29}, "notes_on_the_results": {"notes": ["By their coarse meshes of k-points, the list's energies can be several meV off.", "Spins are opposed in all of the V1–V1 pairs at 2.73 Å and in all of the V2–V2 pairs at 3.15 Å. The spins form alternating (001) layers, 1.7 to 2.7 Å apart.", "This is the lowest state found from 27 collinear starts. The list's distances and energies, per V, are from rougher runs with fewer k-points, on one structure close to the final one. With the two compared states relaxed and with the full k-points, this state lies 115 meV per V below parallel spins. The list leaves out further states, from −11.8 up."]}}